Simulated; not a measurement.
{"formula": "SnIrSe", "space_group": "P2_1/c", "property": "elastic stiffness", "method": {"name": "r²SCAN, from the stresses under strains of about 1% with the atoms relaxed, at 0 K", "program": "dft", "known_error": "In our tests of r²SCAN on semiconductors and insulators without moments, the bulk modulus was typically 6% from the measured one (167 crystals), and the shear modulus 4%, mostly too high (57)."}, "notes": ["The constants are the independent ones, in Voigt's notation, with x along a and y in the plane of a and b.", "The first three moduli are a polycrystal's, as Hill's means of Reuss's and Voigt's bounds, and they give the sound speeds and the Debye temperature. The hydrostatic bulk modulus is a single crystal's, in the limit of zero pressure. The minimum conductivity is Cahill's estimate of what vibrations alone would carry in the same solid fully disordered, at high temperature, and isn't the crystal's.", "An elastically stable crystal can still have unstable vibrations.", "The values leave out spin–orbit coupling."], "values": {"bulk_modulus_GPa": 131, "shear_modulus_GPa": 79.8, "young_modulus_GPa": 199, "poisson_ratio": 0.25, "elastically_stable": true, "elastic_constants_GPa": {"C11": 233, "C12": 82.9, "C13": 71.3, "C22": 270, "C23": 67.1, "C33": 240, "C44": 74.6, "C55": 70.0, "C66": 94.9, "C15": 20.9, "C25": -17.9, "C35": -5.0, "C46": -20.8}, "density_g_per_cm3": 10.6, "hydrostatic_bulk_modulus_GPa": 131, "bulk_modulus_bounds_GPa": [131, 132], "shear_modulus_bounds_GPa": [77.0, 82.6], "universal_anisotropy_index": 0.37, "bulk_over_shear_modulus": 1.65, "young_moduli_along_x_y_z_GPa": [185, 224, 210], "linear_compressibilities_along_x_y_z_per_TPa": [2.68, 2.2, 2.75], "longitudinal_sound_speed_km_per_s": 4.74, "transverse_sound_speed_km_per_s": 2.74, "mean_sound_speed_km_per_s": 3.05, "debye_temperature_K": 332, "minimum_lattice_thermal_conductivity_W_per_m_K": 0.76}, "structure": {"cell": {"a": 6.439, "b": 6.377, "c": 6.473, "beta": 113.08}, "sites": [["Sn", "4e", 0.142, 0.1392, 0.3804], ["Ir", "4e", 0.2891, 0.5062, 0.3026], ["Se", "4e", 0.3486, 0.6306, 0.6852]], "relaxed_in": "r²SCAN", "starting_structure": "a calculated one from the Alexandria database"}, "ground_state": {"method": "r²SCAN", "program": "dft", "energy_above_hull_meV_per_atom": 11, "magnetic_order": "none"}, "notes_on_the_results": {"notes": ["The remaining notes are on the crystal's structure and ground state.", "At its size, the gap in r²SCAN is typically 20 to 40% too narrow, by our tests, and can be under half the real one."]}, "run_times": {"this_property": ["r²SCAN relaxation in a fixed cell for the elastic constants, 8 runs (12 atoms, 240 k-points): from 23 s (4 steps) to 53 s (5 steps) on 16 vCPUs (AMD EPYC), summing to 4.8 min."]}}